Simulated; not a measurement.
{"formula": "CdIn4As4S", "space_group": "R3m", "property": "band gap", "method": {"name": "HSE06, without phonons or spin–orbit coupling, but for the values that name the coupling", "program": "dft"}, "notes": ["The change that spin–orbit coupling makes to the gap is from HSE06 made self-consistent with it.", "In our tests on 16 gaps under 4 eV, HSE06 with the coupling was 0.2 eV narrower than measured on average, and it can be 1 eV narrower in an ionic crystal."], "structure": {"cell": {"a": 4.276, "c": 52.257}, "sites": [["Cd", "3a", 0, 0, 0], ["In", "3a", 0, 0, 0.1996], ["In", "3a", 0, 0, 0.3983], ["In", "3a", 0, 0, 0.6003], ["In", "3a", 0, 0, 0.7988], ["As", "3a", 0, 0, 0.1489], ["As", "3a", 0, 0, 0.5496], ["As", "3a", 0, 0, 0.748], ["As", "3a", 0, 0, 0.9504], ["S", "3a", 0, 0, 0.3504]], "relaxed_in": "r²SCAN+rVV10", "starting_structure": "a calculated one from the Materials Project"}, "values": {"band_gap_eV": 0.47, "gap_type": "direct", "valence_top_at": "Γ", "conduction_bottom_at": "Γ", "least_direct_gap_eV": 0.47, "band_gap_with_spin_orbit_eV": 0.35, "least_direct_gap_with_spin_orbit_eV": 0.35}, "ground_state": {"method": "r²SCAN+rVV10", "program": "dft", "energy_above_hull_meV_per_atom": 13, "band_gap_eV": 0.16, "magnetic_order": "none"}, "notes_on_the_results": {"on_the_method": {"known_error": "In our tests on 27 semiconductors to which it gave under 1 eV, HSE06 missed the measured gap by 0.2 eV on average."}}, "run_times": {"this_property": ["HSE06 single point, 2 runs (10 atoms): 43 s (64 k-points) and 63 s (49 k-points) on 16 vCPUs.", "HSE06 single point with band energies, 2 runs (10 atoms, bands at 3 k-points): 69 s (49 k-points) and 1.7 min (64 k-points) on 16 vCPUs.", "r²SCAN+SOC single point with band energies (10 atoms, 49 k-points, with a search for the band edges): 3.9 min on 16 vCPUs (Intel Xeon).", "HSE06+SOC single point (10 atoms, 49 k-points): 4.7 min on 16 vCPUs (AMD EPYC).", "HSE06+SOC single point with band energies, 2 runs (10 atoms, 49 k-points, bands at 3 k-points): 4.2 to 5.4 min each on 32 vCPUs.", "r²SCAN single point, 2 runs (10 atoms): 16 s (49 k-points) and 31 s (169 k-points) on 4 vCPUs (Intel Xeon).", "r²SCAN single point with band energies, 3 runs (10 atoms, 100 k-points): from 15 s (bands at 8 k-points) to 66 s (bands at 55 k-points) on 4 vCPUs, summing to 1.8 min.", "Together these used 8.8 vCPU-hours."]}}